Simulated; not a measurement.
{"formula": "CaPaAsO2", "space_group": "I4mm", "property": "electric field gradients and quadrupole couplings", "method": {"name": "r²SCAN", "program": "dft", "known_error": "In our tests on 74 crystals, 83 quadrupole couplings of various elements lay typically 10% from the measured ones, and within 25% four times in five, though small ones can be far off."}, "notes": ["The gradients are for atoms at rest. Vzz is the tensor's principal value of largest size. A coupling is the size of eQVzz/h, for the isotope's tabulated quadrupole moment Q (Stone, IAEA, INDC(NDS)-0833, 2021).", "Spin–orbit coupling is left out, which can move the gradients at and beside Pa. In our tests it moved some heavy elements' by next to nothing, and Bi's in Bi₂Se₃ by over half.", "The remaining notes are on the crystal's structure and ground state.", "Few compounds of Pa have been made, so a missing competing phase is likelier than usual.", "The ground state's two gaps alone don't show whether spin–orbit coupling has inverted the bands.", "Where empty 5f levels set the gap, that in r²SCAN can be far narrower than a hybrid functional's, and we haven't tested it against measurement.", "With spin–orbit coupling a gap in r²SCAN is usually too narrow, unless the bands are inverted, so it needn't be nearer the real one than the gap without."], "structure": {"cell": {"a": 3.8, "c": 12.187}, "sites": [["Ca", "2a", 0, 0, 0], ["Pa", "2a", 0, 0, 0.2984], ["As", "2a", 0, 0, 0.6604], ["O", "4b", 0, 0.5, 0.3882]], "relaxed_in": "r²SCAN", "starting_structure": "a calculated one from the Alexandria database"}, "values": {"sites": {"Ca": {"Vzz_1e21_V_per_m2": 0.5, "asymmetry": 0.0, "isotope": "43Ca", "quadrupole_coupling_size_MHz": 0.496, "highest_NQR_line_MHz": 0.106}, "Pa": {"Vzz_1e21_V_per_m2": null}, "As": {"Vzz_1e21_V_per_m2": -3.76, "asymmetry": 0.0, "Vzz_axis": "along c", "isotope": "75As", "quadrupole_coupling_size_MHz": 28.3, "highest_NQR_line_MHz": 14.1}, "O": {"Vzz_1e21_V_per_m2": -2.0, "asymmetry": 0.2, "isotope": "17O", "quadrupole_coupling_size_MHz": 1.24, "highest_NQR_line_MHz": 0.369}}}, "ground_state": {"method": "r²SCAN", "program": "dft", "energy_above_hull_meV_per_atom": 35, "magnetic_order": "none"}, "notes_on_the_results": {"notes": ["In 10²¹ V/m², Vzz comes out as +43.7 (asymmetry 0.00) at Pa. That isn't given as a value, since the f shell may be partly filled, and this calculation can't be relied on for which of its orbitals are filled.", "By Löwdin's projections, As's p orbital along the axis of Vzz holds 1.34 electrons, and the two across it 1.27 each on average. These counts move charge from anions to cations, so they compare only between sites with like neighbours, and to about 0.03 electron. In our tests an imbalance of under 0.2 electron followed the gradient poorly."]}, "run_times": {"this_property": ["r²SCAN single point with electric field gradients (5 atoms, 400 k-points): 20 s on 4 vCPUs (Intel Xeon).", "r²SCAN single point (5 atoms, 400 k-points): 20 s on 4 vCPUs (Intel Xeon).", "Together these used 2.7 vCPU-minutes."]}}